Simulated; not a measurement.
{"formula": "La6PdIn3", "space_group": "P2_1/m", "property": "orbital make-up of the electronic states", "method": {"name": "r²SCAN, with Löwdin's projections of the states", "program": "our DFT code", "known_error": "In our tests on 61 crystals, our DFT code and VASP agreed within 0.05 eV on a centre and 1 point on a share nine times in ten, but another choice of orbitals often changes a share by 10 to 60% of itself, and typically moves a centre by 0.1 eV, or by 0.3 for an early metal's d and 0.7 for a metal's p."}, "notes": ["Our DFT code projects the states on free atoms' orbitals, made orthogonal by Löwdin's method, and our own script averages over energy, so counts and shares are approximate.", "A shell's centre is the mean energy of the middle 80% of its filled states, over all its element's atoms, and its marks are the means around their 10% and 90% points. Its count includes its share of the bonds, so a formally empty shell has one too.", "Energies are from the Fermi level, and states are counted down to −12 eV, or −17 for La 5d, In 5s and In 5p. A shell may have gaps between its marks, so its centre is a mean and needn't be a level. Weight in a distant band can pull a mark far out, and the centre too.", "Densities of states are of both spins, and are converged to about 5%, except beside narrow peaks and in dips. Those at the Fermi level are averaged over about 0.1 eV, so beside a steep edge they take in its tail.", "The rest of the states lies in shells that aren't named, such as most elements' outer s, or in no orbital, as between the atoms. Most metals' empty p shells aren't projected on, so their neighbours' counts and shares take in part of that weight.", "The d shell of La is wide enough to take in part of the neighbours' states, so its weight in the filled states and at the Fermi level can be too high.", "The f shell of La is empty in the free atom, so its count is mixed in from other states, and its weight in the filled states and at the Fermi level depends much on the projection.", "These states are calculated without spin–orbit coupling, which would split In 5p."], "structure": {"cell": {"a": 9.931, "b": 5.336, "c": 12.028, "beta": 106.31}, "sites": [["La", "2e", 0.0265, 0.25, 0.4141], ["La", "2e", 0.2697, 0.25, 0.0111], ["La", "2e", 0.3784, 0.25, 0.3593], ["La", "2e", 0.4141, 0.25, 0.6317], ["La", "2e", 0.6264, 0.25, 0.1537], ["La", "2e", 0.8402, 0.25, 0.8237], ["Pd", "2e", 0.5622, 0.25, 0.8872], ["In", "2e", 0.1313, 0.25, 0.7298], ["In", "2e", 0.7303, 0.25, 0.5222], ["In", "2e", 0.9596, 0.25, 0.121]], "relaxed_in": "r²SCAN", "starting_structure": "a calculated one from the Alexandria database"}, "values": {"filled_shells": {"La 5d": {"electrons_per_atom": 2.2, "centre_eV": -1.5, "lower_mark_eV": -4.4, "upper_mark_eV": -0.3}, "La 4f": {"electrons_per_atom": 0.1, "centre_eV": -1.11, "lower_mark_eV": -3.5, "upper_mark_eV": -0.1}, "Pd 4d": {"electrons_per_atom": 9.2, "centre_eV": -3.23, "lower_mark_eV": -3.5, "upper_mark_eV": -2.7}, "In 5s": {"electrons_per_atom": 1.2, "centre_eV": -5.36, "lower_mark_eV": -6.3, "upper_mark_eV": -3.7}, "In 5p": {"electrons_per_atom": 2.0, "centre_eV": -1.44, "lower_mark_eV": -3.3, "upper_mark_eV": -0.4}}, "states_at_the_fermi_level_per_eV_per_atom": 0.82, "mean_states_per_eV_per_atom_in_ranges_from_the_fermi_level": {"−1.5 to 0 eV": 0.87, "−0.3 to 0 eV": 0.78, "0 to 0.3 eV": 0.85, "0 to 1.5 eV": 1.3}, "shares_at_the_fermi_level_percent": {"La 5d": 67, "In 5p": 14, "La 4f": 8, "Pd 4d": 2, "In 5s": 1, "the rest": 8}, "states_at_the_fermi_level_per_eV_per_atom_of_its_element": {"La 5d": 0.92, "La 4f": 0.11, "Pd 4d": 0.19, "In 5s": 0.027, "In 5p": 0.38}}, "ground_state": {"method": "r²SCAN", "program": "our DFT code", "energy_above_hull_meV_per_atom": 69, "magnetic_order": "none"}, "notes_on_the_results": {"notes": ["Within 1.5 eV of the Fermi level the density of states, per eV and atom and averaged over about 0.1 eV, is highest (2.51) at the upper end of that range. Within 1.5 eV of the Fermi level it is lowest (0.75) at −0.10 eV."]}, "run_times": {"this_property": ["Our DFT code, r²SCAN single point with density of states (20 atoms, 84 k-points, 504-point k-mesh for the density of states): 85 s on 16 vCPUs (AMD EPYC)."]}}